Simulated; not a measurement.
{"formula": "Sr3Ag4Ge2", "space_group": "C2/m", "property": "optical response and colour of a metal", "method": {"name": "r²SCAN", "program": "dft", "known_error": "In our tests on 21 metals, its reflectance near 633 nm missed the measured one by 4 percentage points in the median, but by 19 to 28 in copper, TiN and AuAl₂, and in an earlier test by 38 in VN."}, "notes": ["The spectrum is that of independent particles, without local fields or spin–orbit coupling. The free electrons' damping isn't calculated, but taken as 0.1 eV. The transitions between bands are smeared by 0.1 eV, and their lifetimes, which would smooth peaks and dips, are left out.", "A reflectance is a flat surface's at normal incidence, and the colour is that of its mirror reflection in daylight. They and ε are means over polarisations. The film is free-standing and has that mean ε, and the sunlight is AM1.5G. The sphere is far smaller than the wavelength, and a value for a range is a mean over photon energy.", "r²SCAN puts the filled d bands of Ag too high, so any transitions from them begin too low, in a true metal by some tenths of an eV.", "The lowest plasmon is taken as the first energy at which ε₁ rises through zero with an ε₂ under 2, or under 5 if that zero is sharp. The strongest peak of energy loss can lie far higher. Over 8 eV ε₁ often grazes zero, so the plasmon can be many eV wide, and another zero could have counted. Its energy hasn't been tested against measurement."], "structure": {"cell": {"a": 11.669, "b": 4.6, "c": 9.026, "beta": 102.74}, "sites": [["Sr", "2a", 0, 0, 0], ["Sr", "4i", 0.3288, 0, 0.3387], ["Ag", "4i", 0.0543, 0, 0.3788], ["Ag", "4i", 0.2842, 0, 0.9355], ["Ge", "4i", 0.4008, 0, 0.7189]], "relaxed_in": "r²SCAN", "starting_structure": "a calculated one from the Alexandria database"}, "values": {"unscreened_plasma_energy_of_free_electrons_eV": 2.76, "least_unscreened_plasma_energy_over_polarisations_eV": 0.84, "polarisation_of_plasmon_and_onset": "in the direction in which the crystal conducts best", "lowest_plasmon_eV": 10.54, "interband_onset_eV": null, "reflectance_percent": {"450 nm": 52, "550 nm": 62, "633 nm": 64, "650 nm": 63}, "permittivity_at_633_nm": {"ε1": -8.6, "ε2": 18}, "interband_ε2": {"0.5 eV": 71, "0.75 eV": 32, "1 eV": 23, "1.25 eV": 16, "1.5 eV": 18, "2 eV": 16, "3 eV": 4.5, "5 eV": 4.1}, "plasmonic_quality_−ε1/ε2_at_633_nm": 0.48, "colour_CIELAB": {"L*": 83, "a*": -2, "b*": 9, "C*": 10}, "sunlight_absorbed_by_an_opaque_piece_percent": 42, "daylight_through_a_10_nm_film_percent": 35, "width_of_hyperbolic_range_eV": 0.42, "absorption_of_a_small_sphere_in_water_um2_per_um3": {"400 to 700 nm": 33, "700 to 1350 nm": 5.4}, "mean_interband_ε2_from_800_to_2500_nm": 28}, "ground_state": {"method": "r²SCAN", "program": "dft", "energy_above_hull_meV_per_atom": 45, "magnetic_order": "none"}, "notes_on_the_results": {"notes": ["The free electrons' plasma energy is 2.76 eV (3.5 along b, 3.2 at 27° from c and 0.8 at 39° from a). The plasmon is given for light polarised in the direction in which the crystal conducts best. That polarisation's ε₁ first rises through zero at 1.46 eV, but with an ε₂ of 20 that is too damped to count as a plasmon. The lowest zero that is sharp, or has little loss, is the plasmon at 10.54 eV.", "Up to 8 eV, the mean ε₂ of the transitions between bands has local peaks of 23 at 1.7 eV and 5.5 at 4.1 eV. For light polarised in the direction in which the crystal conducts best, the ε₂ of the transitions between bands is already over 1 at 0.3 eV, the lowest energy that is looked at, so no onset is given. A clear window, in which it stays under 1 just above the plasmon, is looked for only where the plasmon lies under 5 eV.", "At 633 nm, by axis, ε is −13 + 19i along b, −9.7 + 13i at 31° from a and −2.6 + 22i at 44° from c. Depending on the polarisation, the reflectance runs from 58 to 69%, a contrast of 11 points.", "Between 0.5 and 5 eV, a small sphere of it in water absorbs with its most prominent peak at 2.89 eV, where its cross-section for each volume is 61 μm² per μm³ and ε is −3.3 + 4.3i for the polarisation that absorbs most. The sphere's plasmon needs ε₁ near −3.5 and a small ε₂.", "From 0.89 eV to 1.31 eV the crystal is hyperbolic: ε₁ is negative for one polarisation and positive for another, and in both larger in size than ε₂. The loss matters least at 1.12 eV, where ε is −24 + 20i at 26° from c and 18 + 13i at 39° from a. Its lower end is set by the negative ε₁, and just beyond it ε is −39 + 39i at 28° from c. Its upper end is set by the negative ε₁, and just beyond it ε is −14 + 14i at 25° from c."]}, "run_times": {"this_property": ["r²SCAN single point with independent-particle optics (9 atoms, 288 k-points, 144-point k-mesh for the optics, 149 bands, k·p interpolation between the k-points): 51 s on 16 vCPUs (AMD EPYC)."]}}